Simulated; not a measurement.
{"formula": "TlHgUBr6", "space_group": "P-31c", "property": "band gap", "method": {"name": "HSE06, without phonons or spin–orbit coupling", "program": "dft", "known_error": "We have no test on such magnets, and in our tests on four magnetic dioxides of actinides HSE06 missed the measured gap by 0.3 eV on average."}, "notes": ["Whether the gap is direct is judged in the zone of the magnetic cell, which is twice as large as the crystal's primitive cell and folds its bands.", "Spin–orbit coupling, which is left out, may narrow this gap.", "In our tests on 202 insulators with thallium, it took 0.15 eV off the gap in the median, and up to 1.0.", "The remaining notes are on the crystal's structure and ground state.", "The ground state's moments on uranium are the spins alone, without the orbital moments that spin–orbit coupling brings. The real moments on uranium, and their order, may be quite different, or they may vanish.", "r²SCAN+U can choose the wrong magnetic order, or give one to a crystal that really has none."], "caution": "The crystal's structure or ground state is in some doubt; see the notes after the results.", "structure": {"cell": {"a": 8.147, "c": 13.284}, "sites": [["Tl", "2c", "1/3", "2/3", 0.25], ["Hg", "2b", 0, 0, 0], ["U", "2d", "2/3", "1/3", 0.25], ["Br", "12i", 0.0578, 0.3992, 0.6325]], "relaxed_in": "r²SCAN+U (U = 1 eV on uranium)", "starting_structure": "a calculated one from the Alexandria database"}, "values": {"band_gap_eV": 1.31, "gap_type": "direct", "least_direct_gap_eV": 1.31, "band_gap_with_spin_orbit_eV": null, "sizes_of_the_largest_moments_within_atomic_spheres_μB": {"U": 1.22}}, "ground_state": {"method": "r²SCAN+U", "program": "dft", "energy_above_hull_meV_per_atom": 130, "band_gap_eV": 0.78, "band_gap_with_spin_orbit_eV": 0.66, "magnetic_order": "antiferromagnetic"}, "notes_on_the_results": {"notes": ["HSE06 with spin–orbit coupling isn't set up here for magnets. The change that the coupling makes in r²SCAN+U would leave a gap of 1.19 eV, but what it does to this partly filled shell there needn't hold in HSE06.", "The remaining notes are on the crystal's structure and ground state.", "The ground state's band edges weren't searched for again with spin–orbit coupling, so its gap with that may be too wide."]}, "run_times": {"this_property": ["HSE06 single point with band energies, 2 runs (36 atoms, 4 k-points, bands at 6 k-points, spin-polarised): 1.8 to 2.0 h each on 32 vCPUs (Intel Xeon).", "PBEsol+U single point, 2 runs (36 atoms, 2 k-points, spin-polarised): 50 s to 13 min each on 4 vCPUs (Intel Xeon).", "PBEsol+U search for the lowest filling of the orbitals (36 atoms, 2 k-points, spin-polarised, light settings): 17 min on 4 vCPUs (Intel Xeon).", "Together these used 123 vCPU-hours."]}}